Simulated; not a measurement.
{"formula": "TiSnO4", "space_group": "Cm", "property": "infrared spectrum", "method": {"name": "r²SCAN, from the harmonic vibrations at Γ and the Born charges", "program": "dft", "known_error": "In our tests of r²SCAN on 200 measured infrared and Raman lines of 41 crystals, half of the frequencies were within 1.6% and nine in ten within 7%, soft ones worst, but no intensity was compared with a measurement."}, "notes": ["By symmetry, the optical modes are 31A′ + 20A″, seen in both Raman and infrared spectra.", "Only a few kinds of bond are examined in naming a mode's motion, so it may also stretch others.", "The lines are at their harmonic, transverse frequencies. Stability away from Γ wasn't calculated. Intensities are areas, averaged over directions and for a mole of the formula as it's written. A relative one has the largest as 100. Brackets give the direction of the field that is absorbed. Only the main shares of the kinetic energy are given.", "The values leave out spin–orbit coupling.", "The remaining notes are on the crystal's structure and ground state.", "The gap in r²SCAN is typically 20 to 30% too narrow, by our tests."], "caution": "Some of these results are doubtful; see the notes after them.", "values": {"infrared_active_lines": 51, "strongest_line_cm-1": 357, "its_intensity_km_per_mol": 1063, "total_intensity_km_per_mol": 8445, "highest_polar_longitudinal_frequency_cm-1": 811, "lines": [{"frequency_cm-1": 91, "symmetry": "A″ (∥ b)", "relative_intensity": 26, "raman_active": true, "kinetic_energy": "Ti 64%, Sn 30%"}, {"frequency_cm-1": 107, "symmetry": "A″ (∥ b)", "relative_intensity": 0, "raman_active": true, "kinetic_energy": "Sn 81%"}, {"frequency_cm-1": 121, "symmetry": "A′ (⊥ b)", "relative_intensity": 0, "raman_active": true, "kinetic_energy": "Sn 60%, Ti 31%"}, {"frequency_cm-1": 135, "symmetry": "A″ (∥ b)", "relative_intensity": 0, "raman_active": true, "kinetic_energy": "O 97%"}, {"frequency_cm-1": 146, "symmetry": "A′ (⊥ b)", "relative_intensity": 6, "raman_active": true, "kinetic_energy": "Sn 65%, Ti 27%"}, {"frequency_cm-1": 153, "symmetry": "A′ (⊥ b)", "relative_intensity": 6, "raman_active": true, "kinetic_energy": "Sn 54%, Ti 35%"}, {"frequency_cm-1": 164, "symmetry": "A′ (⊥ b)", "relative_intensity": 3, "raman_active": true, "kinetic_energy": "Ti 46%, Sn 37%, O 18%"}, {"frequency_cm-1": 196, "symmetry": "A″ (∥ b)", "relative_intensity": 81, "raman_active": true, "kinetic_energy": "O 60%, Ti 26%"}, {"frequency_cm-1": 200, "symmetry": "A′ (⊥ b)", "relative_intensity": 2, "raman_active": true, "kinetic_energy": "O 51%, Ti 31%, Sn 18%"}, {"frequency_cm-1": 223, "symmetry": "A″ (∥ b)", "relative_intensity": 0, "raman_active": true, "kinetic_energy": "O 61%, Sn 29%"}, {"frequency_cm-1": 243, "symmetry": "A″ (∥ b)", "relative_intensity": 52, "raman_active": true, "kinetic_energy": "O 86%"}, {"frequency_cm-1": 250, "symmetry": "A′ (⊥ b)", "relative_intensity": 6, "raman_active": true, "kinetic_energy": "O 46%, Sn 27%, Ti 27%"}, {"frequency_cm-1": 254, "symmetry": "A″ (∥ b)", "relative_intensity": 5, "raman_active": true, "kinetic_energy": "O 73%, Sn 21%"}, {"frequency_cm-1": 267, "symmetry": "A′ (⊥ b)", "relative_intensity": 76, "raman_active": true, "kinetic_energy": "O 56%, Sn 29%"}, {"frequency_cm-1": 269, "symmetry": "A″ (∥ b)", "relative_intensity": 0, "raman_active": true, "kinetic_energy": "O 95%"}, {"frequency_cm-1": 270, "symmetry": "A′ (⊥ b)", "relative_intensity": 18, "raman_active": true, "kinetic_energy": "O 83%"}, {"frequency_cm-1": 279, "symmetry": "A″ (∥ b)", "relative_intensity": 7, "raman_active": true, "kinetic_energy": "O 81%, Ti 18%"}, {"frequency_cm-1": 282, "symmetry": "A′ (⊥ b)", "relative_intensity": 10, "raman_active": true, "kinetic_energy": "Sn 58%, O 30%"}, {"frequency_cm-1": 292, "symmetry": "A″ (∥ b)", "relative_intensity": 0, "raman_active": true, "kinetic_energy": "O 97%"}, {"frequency_cm-1": 304, "symmetry": "A′ (⊥ b)", "relative_intensity": 23, "raman_active": true, "kinetic_energy": "Ti 47%, O 31%, Sn 21%"}, {"frequency_cm-1": 314, "symmetry": "A′ (⊥ b)", "relative_intensity": 6, "raman_active": true, "kinetic_energy": "Ti 41%, Sn 37%, O 21%"}, {"frequency_cm-1": 327, "symmetry": "A″ (∥ b)", "relative_intensity": 4, "raman_active": true, "kinetic_energy": "O 67%, Sn 18%, Ti 15%"}, {"frequency_cm-1": 335, "symmetry": "A″ (∥ b)", "relative_intensity": 18, "raman_active": true, "kinetic_energy": "Ti 45%, O 40%"}, {"frequency_cm-1": 345, "symmetry": "A′ (⊥ b)", "relative_intensity": 72, "raman_active": true, "kinetic_energy": "O 41%, Sn 35%, Ti 24%"}, {"frequency_cm-1": 351, "symmetry": "A″ (∥ b)", "relative_intensity": 0, "raman_active": true, "kinetic_energy": "Ti 52%, O 40%"}, {"frequency_cm-1": 357, "symmetry": "A′ (⊥ b)", "relative_intensity": 100, "raman_active": true, "kinetic_energy": "Ti 54%, O 43%", "motion": "stretches Ti–O"}, {"frequency_cm-1": 395, "symmetry": "A′ (⊥ b)", "relative_intensity": 22, "raman_active": true, "kinetic_energy": "Ti 48%, O 48%"}, {"frequency_cm-1": 407, "symmetry": "A″ (∥ b)", "relative_intensity": 0, "raman_active": true, "kinetic_energy": "O 99%"}, {"frequency_cm-1": 417, "symmetry": "A′ (⊥ b)", "relative_intensity": 2, "raman_active": true, "kinetic_energy": "O 64%, Ti 31%", "motion": "stretches Ti–O"}, {"frequency_cm-1": 435, "symmetry": "A′ (⊥ b)", "relative_intensity": 10, "raman_active": true, "kinetic_energy": "O 95%", "motion": "stretches Ti–O"}, {"frequency_cm-1": 444, "symmetry": "A″ (∥ b)", "relative_intensity": 2, "raman_active": true, "kinetic_energy": "O 74%, Ti 23%", "motion": "stretches Ti–O"}, {"frequency_cm-1": 456, "symmetry": "A″ (∥ b)", "relative_intensity": 0, "raman_active": true, "kinetic_energy": "O 99%"}, {"frequency_cm-1": 458, "symmetry": "A′ (⊥ b)", "relative_intensity": 9, "raman_active": true, "kinetic_energy": "O 90%", "motion": "stretches Ti–O"}, {"frequency_cm-1": 470, "symmetry": "A′ (⊥ b)", "relative_intensity": 15, "raman_active": true, "kinetic_energy": "O 97%", "motion": "stretches Ti–O"}, {"frequency_cm-1": 490, "symmetry": "A′ (⊥ b)", "relative_intensity": 9, "raman_active": true, "kinetic_energy": "O 83%", "motion": "stretches Ti–O"}, {"frequency_cm-1": 492, "symmetry": "A″ (∥ b)", "relative_intensity": 39, "raman_active": true, "kinetic_energy": "O 95%", "motion": "stretches Ti–O"}, {"frequency_cm-1": 500, "symmetry": "A′ (⊥ b)", "relative_intensity": 27, "raman_active": true, "kinetic_energy": "O 92%", "motion": "stretches Ti–O"}, {"frequency_cm-1": 510, "symmetry": "A″ (∥ b)", "relative_intensity": 12, "raman_active": true, "kinetic_energy": "O 97%"}, {"frequency_cm-1": 514, "symmetry": "A′ (⊥ b)", "relative_intensity": 13, "raman_active": true, "kinetic_energy": "O 88%"}, {"frequency_cm-1": 539, "symmetry": "A′ (⊥ b)", "relative_intensity": 5, "raman_active": true, "kinetic_energy": "O 91%"}, {"frequency_cm-1": 553, "symmetry": "A″ (∥ b)", "relative_intensity": 0, "raman_active": true, "kinetic_energy": "O 98%"}, {"frequency_cm-1": 580, "symmetry": "A′ (⊥ b)", "relative_intensity": 45, "raman_active": true, "kinetic_energy": "O 93%"}, {"frequency_cm-1": 603, "symmetry": "A′ (⊥ b)", "relative_intensity": 17, "raman_active": true, "kinetic_energy": "O 95%"}, {"frequency_cm-1": 609, "symmetry": "A″ (∥ b)", "relative_intensity": 35, "raman_active": true, "kinetic_energy": "O 94%"}, {"frequency_cm-1": 615, "symmetry": "A′ (⊥ b)", "relative_intensity": 3, "raman_active": true, "kinetic_energy": "O 95%", "motion": "stretches Ti–O"}, {"frequency_cm-1": 632, "symmetry": "A′ (⊥ b)", "relative_intensity": 3, "raman_active": true, "kinetic_energy": "O 88%", "motion": "stretches Ti–O"}, {"frequency_cm-1": 679, "symmetry": "A′ (⊥ b)", "relative_intensity": 0, "raman_active": true, "kinetic_energy": "O 96%"}, {"frequency_cm-1": 703, "symmetry": "A′ (⊥ b)", "relative_intensity": 1, "raman_active": true, "kinetic_energy": "O 97%", "motion": "stretches Ti–O"}, {"frequency_cm-1": 743, "symmetry": "A′ (⊥ b)", "relative_intensity": 0, "raman_active": true, "kinetic_energy": "O 97%", "motion": "stretches Ti–O"}, {"frequency_cm-1": 753, "symmetry": "A′ (⊥ b)", "relative_intensity": 0, "raman_active": true, "kinetic_energy": "O 93%", "motion": "stretches Ti–O"}, {"frequency_cm-1": 796, "symmetry": "A′ (⊥ b)", "relative_intensity": 2, "raman_active": true, "kinetic_energy": "O 97%", "motion": "stretches Ti–O"}]}, "structure": {"cell": {"a": 9.078, "b": 6.603, "c": 7.346, "beta": 112.33}, "sites": [["Ti", "2a", 0, 0, 0], ["Ti", "2a", 0.02, 0, 0.5073], ["Ti", "2a", 0.3414, 0, 0.8175], ["Sn", "2a", 0.343, 0, 0.317], ["Sn", "2a", 0.6761, 0, 0.1499], ["Sn", "2a", 0.6811, 0, 0.6532], ["O", "2a", 0.1153, 0, 0.7772], ["O", "2a", 0.2446, 0, 0.5303], ["O", "2a", 0.4383, 0, 0.1052], ["O", "2a", 0.5667, 0, 0.8463], ["O", "2a", 0.7909, 0, 0.4534], ["O", "2a", 0.9136, 0, 0.1893], ["O", "4b", 0.0144, 0.297, 0.4802], ["O", "4b", 0.1692, 0.1922, 0.1442], ["O", "4b", 0.351, 0.3019, 0.829]], "relaxed_in": "r²SCAN", "starting_structure": "a calculated one from the Materials Project"}, "ground_state": {"method": "r²SCAN", "program": "dft", "energy_above_hull_meV_per_atom": 34, "magnetic_order": "none"}, "notes_on_the_results": {"notes": ["The second strongest line, at 196 cm⁻¹, is 81% as strong as the strongest, so a small error could make them change places.", "The Born charges, as means over directions and each element's atoms, are 5.74 for Ti, 4.63 for Sn and −2.59 for O. A line's dipole needn't follow from the mean Born charges, since their principal values run from 4.25 to 6.78 for Ti, from 3.68 to 5.44 for Sn and from −4.73 to −1.15 for O.", "The remaining notes are on the crystal's structure and ground state.", "Another structure of this formula, one from the Materials Project in space group Cmmm, lies 9 meV per atom below the crystal."]}, "run_times": {"this_property": ["r²SCAN DFPT Γ-point phonons, permittivity and Born charges with their ground state (18 atoms, 75 k-points, further k-points of its own for the field's response): 65 s on 16 vCPUs (AMD EPYC)."]}}